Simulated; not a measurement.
{"subject": "Segregation of H as an interstitial to the coincidence interface of Al3Sc(111) with Ru(0001)", "series": ["Guests as interstitials at the coincidence interface of Al3Sc(111) with Ru(0001), in which the guest changes", "H as an interstitial at the interfaces of Al3Sc (L12), in which the other material or the faces that meet changes"], "method": "Plane-wave PAW r²SCAN, at a cutoff of 510 eV, with no spin–orbit coupling, zero-point energy or entropy. The periodic cell has 124 sites and one guest for every 0.87 nm² of the interface, 10.0 Å from its images. Its size is fixed, and its second interface, whose atoms are held, is 14.1 Å away across the Al3Sc. The learned potential PET-MAD proposed forms at the interface from 66 starts. r²SCAN relaxed 12 of those forms, mostly the likeliest to be lowest. The perfect crystal, in a cell of 108 sites, was searched likewise. Throughout, the perfect crystal included, the guest is an added atom. It may prefer another sort of site, which isn't compared here. A guest beside a vacancy wasn't tried, and a large one may lie lower there. Nor was it tried on the sites of the Ru or inside that, where it may lie lower. Relaxations ran to 0.015 eV/Å, looser than the program's default, on 4 k-points with a Gaussian smearing of 0.25 eV. Each energy is a single point on 27 k-points, at a smearing of 0.15 eV, with a search for lower electronic states, extrapolated to no smearing. In those the program solves a few k-points and interpolates to the rest, which isn't its default, and the search's trials take a coarser mesh. The other cells' meshes are about as dense. The other methods are such single points on r²SCAN's lowest structures, scaled to their own volume of Al3Sc: PBEsol (480 eV, lengths × 0.9961) and RPBE (480 eV, lengths × 1.0128). Neighbours are an element's atoms up to 1.25 times as far as its nearest. A segregation energy is a form's energy less that of the guest's lowest form in the perfect crystal, so a negative one means that the interface binds it. Whether the guest would dissolve or precipitate isn't tested.", "known_errors": "In our tests on 6 cases at interfaces, twice the area moved the lowest segregation energy by 0.04 eV on average (8% of the mean size, and at most 0.11 eV), and the change in the work of separation by 0.07 eV on average (8% of the mean size, and at most 0.18 eV). Harder searches on other potentials found a form over 0.05 eV lower, in the bulk or at the interface, in none of 20 random cases, and on the faces in 4 of 20. None of those tests had a compound wire or SiO2. An added guest in a conducting compound has many forms. ", "lab_check": "Too few measurements could be compared to pass or fail our segregation energies at interfaces. Against the only one, a loosely measured enthalpy at Al's interface with Al₂O₃, r²SCAN bound the guest too weakly, by 57% of the measured size.", "clean_interface": {"method": "r²SCAN", "surface_cells_of_wire_and_partner": [3, 13], "angle_between_their_shortest_lattice_vectors_deg": 16.1, "wire_strain_percent": 0, "partner_principal_strains_percent": [2.7, 2.7], "wire_thickness_A": 14.1, "partner_thickness_A": 8.5, "wire_atoms_in_a_full_layer": 12, "wire_atoms_added_at_the_interface": 0, "wires_outer_layers": [{"atoms": 12, "spacing_from_the_partners_first_layer_A": 2.17}], "pairs_across_the_interface": {"Al-Ru": {"shortest_A": 2.42, "within_3.2_A": {"pairs_per_nm2": 31.1, "mean_A": 2.71}}, "Sc-Ru": {"shortest_A": 2.45, "within_3.79_A": {"pairs_per_nm2": 15.0, "mean_A": 3.11}}}, "work_of_separation_J_m2": 3.97, "work_of_parting_one_layer_within_the_wire_J_m2": 2.54, "found_by": "learned potentials' searches over translations and the number of the wire's formula units, with the lowest forms relaxed in r²SCAN. The orientation and termination were chosen, and the interface was kept sharp."}, "in_the_perfect_crystal": [{"form": "interstitial", "r²SCAN": {"nearest_site_of_the_clean_cell_A": 1.67, "guest_to_neighbours_A": {"Al": [1.81, 1.82], "Sc": [2.07, 2.07]}, "guest_Voronoi_volume_A3": 9.4, "largest_move_of_the_host_A": 0.14, "guest_Bader_charge_e": -1.11}}, {"form": "interstitial", "r²SCAN": {"nearest_site_of_the_clean_cell_A": 1.71, "guest_to_neighbours_A": {"Al": [1.84, 1.84, 1.85], "Sc": [1.92]}, "guest_Voronoi_volume_A3": 10.1, "largest_move_of_the_host_A": 0.13, "guest_Bader_charge_e": -1.16, "above_the_lowest_eV": 0.0}}], "at_the_interface": [{"form": "interstitial, 0.3 Å from the plane, towards the Ru", "such_places_per_nm2": 3.46, "r²SCAN": {"nearest_site_of_the_clean_cell_A": 1.76, "guest_to_neighbours_A": {"Ru": [1.8, 1.83, 1.89], "Al": [2.12, 2.53], "Sc": [2.2]}, "guest_Voronoi_volume_A3": 8.7, "largest_move_of_the_host_A": 0.13, "guest_Bader_charge_e": -0.39, "segregation_energy_eV": -0.64}}, {"form": "interstitial, 0.3 Å from the plane, towards the Ru", "such_places_per_nm2": 3.46, "r²SCAN": {"nearest_site_of_the_clean_cell_A": 1.74, "guest_to_neighbours_A": {"Ru": [1.78, 1.85, 1.92], "Al": [2.16, 2.54], "Sc": [2.18]}, "guest_Voronoi_volume_A3": 8.7, "largest_move_of_the_host_A": 0.12, "guest_Bader_charge_e": -0.35, "segregation_energy_eV": -0.64}}, {"form": "interstitial, 0.3 Å from the plane, towards the Ru", "such_places_per_nm2": 3.46, "r²SCAN": {"nearest_site_of_the_clean_cell_A": 1.78, "guest_to_neighbours_A": {"Ru": [1.82, 1.84, 1.86], "Al": [2.11], "Sc": [2.17]}, "guest_Voronoi_volume_A3": 8.9, "largest_move_of_the_host_A": 0.15, "guest_Bader_charge_e": -0.4, "segregation_energy_eV": -0.6}}, {"form": "interstitial, 0.4 Å from the plane, towards the Ru", "such_places_per_nm2": 3.46, "r²SCAN": {"nearest_site_of_the_clean_cell_A": 1.73, "guest_to_neighbours_A": {"Ru": [1.79, 1.82, 1.84], "Sc": [2.16], "Al": [2.17]}, "guest_Voronoi_volume_A3": 8.8, "largest_move_of_the_host_A": 0.11, "guest_Bader_charge_e": -0.36, "segregation_energy_eV": -0.56}}, {"form": "interstitial, 1.8 Å from the plane", "such_places_per_nm2": 3.46, "r²SCAN": {"nearest_site_of_the_clean_cell_A": 1.68, "guest_to_neighbours_A": {"Al": [1.86, 1.93], "Sc": [2.01, 2.08]}, "guest_Voronoi_volume_A3": 9.9, "largest_move_of_the_host_A": 0.2, "guest_Bader_charge_e": -0.96, "segregation_energy_eV": -0.5}}, {"form": "interstitial, 1.4 Å from the plane, towards the Ru", "such_places_per_nm2": 3.46, "r²SCAN": {"nearest_site_of_the_clean_cell_A": 1.61, "guest_to_neighbours_A": {"Ru": [1.77, 1.8, 1.8, 1.82]}, "guest_Voronoi_volume_A3": 8.7, "largest_move_of_the_host_A": 0.17, "guest_Bader_charge_e": -0.29, "segregation_energy_eV": -0.47}}], "lowest_form": {"segregation_energy_eV": {"r²SCAN": -0.64, "PBEsol": -0.65, "RPBE": -0.61}, "agreement": "The methods agree on the sign. In r²SCAN, PBEsol and RPBE the interface binds the guest. They span 0.04 eV, or 6% of the largest."}, "cohesion": {"method": "The cell is parted between its two materials by 13 Å of vacuum, with a dipole correction, and relaxed. The change in the work of separation is the guest's energy on the faces less that in its lowest form at the interface (Rice and Wang's measure), so a positive one strengthens it and a negative one embrittles it. This is ideal brittle parting, with no plasticity, and it matters only as far as the guest gathers there. r²SCAN relaxed 5 of the potential's forms on the faces. The two materials stay joined at the cell's second interface.", "lab_check": "This sort missed its lab check, of the sign of a guest's effect on adhesion. With the guest in the lowest form that counted on either face, r²SCAN (in some cases r²SCAN+rVV10) had the right sign in 12 of 13 cases where it lowers a measured adhesion, and in 6 of 11 where it raises one (3 of 11 before we found values on oxides' faces unsound, and stopped counting them). With the guest kept on the wire's face those were 9 of 13 and 9 of 11. Most of the measurements are loose, and a bare face can be far more reactive than a real one.", "doubts": ["Some of these results are doubtful; see the notes after them."], "with_the_guest_on_the_face_of_the_wire": {"form": "added, 0.8 Å beyond the outermost plane of the face of Al3Sc", "r²SCAN": {"guest_to_neighbours_A": {"Al": [1.88, 1.89], "Sc": [2.02]}, "largest_move_of_the_host_A": 0.09, "guest_Bader_charge_e": -0.92, "change_in_work_function_eV": -0.05, "segregation_energy_eV": -1.24}, "change_in_work_of_separation_eV_per_guest": {"r²SCAN": -0.6, "PBEsol": -0.47, "RPBE": -0.53}, "at_this_coverage": {"r²SCAN": {"J_m2": -0.11, "percent_of_the_clean_work": -2.8}}, "agreement": "The methods agree on the sign. In r²SCAN, PBEsol and RPBE it lowers the work of this parting, which isn't the easiest. They span 0.13 eV, or 22% of the largest."}, "with_the_guest_on_the_face_of_the_other_material": {"form": "added, 1.0 Å beyond the outermost plane of the face of Ru", "r²SCAN": {"guest_to_neighbours_A": {"Ru": [1.89, 1.9, 1.9]}, "largest_move_of_the_host_A": 0.03, "guest_Bader_charge_e": -0.3, "change_in_work_function_eV": 0.03, "segregation_energy_eV": -1.4}, "change_in_work_of_separation_eV_per_guest": {"r²SCAN": -0.76, "PBEsol": -0.72, "RPBE": -0.7}, "at_this_coverage": {"r²SCAN": {"J_m2": -0.14, "percent_of_the_clean_work": -3.5}}, "agreement": "The methods agree on the sign. In r²SCAN, PBEsol and RPBE it lowers the work of separation of the interface. They span 0.06 eV, or 8% of the largest."}, "notes_on_the_results": {"doubts": ["The clean Al3Sc parts more easily within itself, so this isn't where the joint would break, and its own atoms may also gain by staying on the other face."]}}, "structure": {"about": "The lowest form at the interface, relaxed in r²SCAN, in Å, from the guest outwards. The interface is normal to z.", "cell": [[8.669, 5.005, 0.0], [-8.669, 5.005, 0.0], [0.0, 0.0, 22.54]], "atoms": "H 0.00 0.00 0.00; Ru 0.39 1.58 0.75; Ru -1.60 -0.47 0.77; Ru 1.19 -1.26 0.76; Al 0.02 -1.63 -1.36; Sc -1.14 1.10 -1.52; Al 1.79 1.19 -1.34; Al -2.62 -1.38 -1.35; Ru 1.50 0.35 2.86; Ru 3.10 0.67 0.74; Ru -2.32 2.21 0.76; Ru -1.16 1.10 2.89; Ru -0.46 -1.58 2.88; Ru -0.88 -3.11 0.81; Al 2.95 -1.24 -1.37; Al 0.49 3.47 -1.36; Al 0.30 0.23 -3.80; Ru 2.32 3.42 0.80; Ru 0.80 3.04 2.89; Ru -3.13 -0.85 2.87; Ru -0.34 4.26 0.78; Ru 2.20 -2.35 2.93; Ru 3.74 -2.07 0.81; Ru 1.73 -3.92 0.99; Ru -4.33 0.22 0.77; Ru -3.65 -2.38 0.75; Al -4.01 1.37 -1.34; Sc 1.76 -3.91 -1.46; Al -1.16 -4.18 -1.38; Sc -1.18 -2.27 -3.82; Al -2.62 0.28 -3.81; Al 1.70 -2.24 -3.81; Al -1.13 2.78 -3.81; Al 3.16 0.27 -3.83; Sc 4.65 1.10 -1.54; Ru 3.49 2.24 2.84; Sc 1.78 2.77 -3.82; Ru -1.86 3.76 2.86; Ru 4.18 -0.47 2.85; Ru -3.82 1.81 2.88; Ru -2.49 -3.52 2.85; Ru 0.38 1.50 4.96; Ru 0.14 -4.30 2.93; Ru 1.08 -1.16 4.96; Ru -1.58 -0.44 4.96; Al -5.26 -1.29 -1.38; Ru 5.75 -0.02 0.75; Ru 3.06 0.74 4.90; Ru -2.28 2.22 4.96; Ru -0.93 -3.13 4.95; Al -4.03 -2.21 -3.83; Al 0.32 -4.77 -3.81; Al -1.16 -0.57 -6.18; Sc 4.60 -2.20 -3.81; Al 6.09 -1.42 -1.33; Sc 1.73 -0.57 -6.17; Ru 2.38 3.40 4.95; Ru -0.33 4.15 4.96; Al 0.29 1.93 -6.18; Ru -5.81 -0.10 2.92; Ru 3.74 -2.00 4.95; Ru -4.23 0.28 4.96; Ru -3.58 -2.39 4.91; Ru 1.73 -3.91 4.95; Al -5.47 0.30 -3.81; Al 0.29 -3.08 -6.18; Al -2.60 1.94 -6.18; Al 6.09 0.24 -3.83; Ru -0.43 -1.62 7.02; Al 3.17 1.94 -6.19; Ru 1.55 0.48 7.06; Ru -1.16 1.09 7.10; Al -2.59 -3.07 -6.19; Sc -4.04 -0.56 -6.17; Ru 5.71 -0.08 4.90; Al 3.18 -3.07 -6.18; Ru 0.83 3.09 7.02; Ru 2.14 -2.37 7.03; Al 4.62 -0.58 -6.19; Ru -3.04 -0.95 7.06; Ru 4.06 -0.45 6.97; Ru 3.57 2.34 6.97; Ru -3.88 1.82 7.02; Ru -1.99 3.75 7.06; Ru 0.19 -4.33 7.03; Al 0.28 -1.41 -8.54; Sc -1.16 1.10 -8.56; Al 1.73 1.10 -8.55; Al -2.60 -1.40 -8.55; Ru -5.81 -0.04 7.03; Al 3.19 -1.41 -8.53; Al -1.26 -0.54 9.14; Al 0.29 3.60 -8.54; Al -6.93 -0.57 -6.18; Al 0.31 1.82 9.14; Ru 6.23 1.38 6.97; Al -1.16 -3.90 -8.53; Al -4.04 1.10 -8.54; Sc 1.79 -0.69 9.33; Sc 1.73 -3.91 -8.55; Al 0.27 -2.99 9.13; Al -2.52 2.00 9.14; Sc 7.52 -0.57 -6.17; Sc 4.62 1.10 -8.54; Al 3.10 1.78 9.27; Al -2.69 -2.94 9.27; Al 3.26 -3.11 9.13; Sc -4.18 -0.57 9.33; Al -5.50 -1.41 -8.53; Al 4.78 -0.57 9.27; Al 6.07 -1.41 -8.55; Al 0.28 0.26 -10.93; Sc -1.15 -2.22 -10.91; Al -2.60 0.27 -10.93; Al 1.74 -2.26 -10.90; Al -1.15 2.76 -10.93; Al 3.20 0.25 -10.89; Sc 1.71 2.76 -10.91; Al -7.01 -0.63 9.13; Al -4.07 -2.26 -10.89; Al 0.30 -4.73 -10.90; Sc 7.58 -0.47 9.33; Sc 4.63 -2.26 -10.91; Al -5.51 0.27 -10.90; Al 6.07 0.29 -10.89"}, "run_times": ["relaxations with the learned potential PET-MAD, which propose the guest's sites, 4 runs (108 to 124 atoms): 99 to 385 s each on 16 vCPUs (AMD EPYC, Intel Xeon).", "r²SCAN relaxation, 26 runs (108 to 125 atoms): 79 to 1,240 s each on 8 vCPUs (AMD EPYC, Intel Xeon).", "r²SCAN single point, with a search for lower electronic states, in the DFT code, 3 runs (108 to 109 atoms): 247 to 416 s each on 8 vCPUs (AMD EPYC).", "PBEsol stresses of the perfect crystal, for its lattice, in the DFT code (4 atoms): 5 s on 16 vCPUs (AMD EPYC).", "PBEsol single point, with a search for lower electronic states, in the DFT code, 2 runs (108 to 109 atoms): 119 to 137 s each on 8 vCPUs (AMD EPYC).", "RPBE stresses of the perfect crystal, for its lattice, in the DFT code (4 atoms): 5 s on 16 vCPUs (AMD EPYC).", "RPBE single point, with a search for lower electronic states, in the DFT code, 2 runs (108 to 109 atoms): 141 to 166 s each on 8 vCPUs (AMD EPYC).", "r²SCAN single point, with a search for lower electronic states, in the DFT code (124 atoms): 38 s on one H200.", "r²SCAN single point, with a search for lower electronic states, in the DFT code, 11 runs (124 to 125 atoms): 423 to 1,564 s each on 16 vCPUs (AMD EPYC, AMD EPYC 9755, Intel Xeon).", "PBEsol single point, with a search for lower electronic states, in the DFT code, 4 runs (125 atoms): 389 to 713 s each on 16 vCPUs (AMD EPYC, Intel Xeon).", "PBEsol single point, with a search for lower electronic states, in the DFT code, 2 runs (124 atoms): 18 to 26 s each on one H200.", "RPBE single point, with a search for lower electronic states, in the DFT code, 4 runs (125 atoms): 213 to 1,395 s each on 16 vCPUs (AMD EPYC, Intel Xeon).", "RPBE single point, with a search for lower electronic states, in the DFT code, 2 runs (124 atoms): 20 to 28 s each on one H200."]}